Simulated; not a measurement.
{"material": "amorphous SiO₂/largely crystalline HfO₂ with an oxide layer of 75% Zr and 25% Dy", "family": "dipole layers between amorphous silica and largely crystalline hafnia", "design": {"dopant": "Dy", "codopant": "Zr", "share": 75}, "added_cations_1e14_per_cm2": {"Dy": 1.81, "Zr": 5.44}, "method": "Learned potentials made this structure. NEP89 quenched the two films, and PET-MAD relaxed them, and then, with every mass set to 25 u, melted the middle of the stack at 5000 K, held it at 3200 K for 4.5 ps, cooled it to 1400 K in 9 ps and then to 100 K, and relaxed it. r²SCAN in our DFT code at 500 eV (PAW, Γ point, dipole correction) then relaxed it for up to 12 steps, towards 0.12 eV/Å. Atoms tagged 0 stayed where the potentials put them, and those tagged 2 moved as one body. The undoped stacks' and crystalline oxides' values were calculated beforehand in our DFT code, with the same PAW files. A threshold shift is the vacuum step of a blank, which is the same stack with a layer of HfO₂, less this stack's. The learned potential is poor for open 4f shells, so it melted Y in place of Dy, and only the DFT relaxation tells the two apart. There Dy is trivalent, with its 4f electrons held in the core, so their levels are left out of the gap.", "check_against_measurements": "This method missed its check: for six elements, differences between mean shifts were 0.32 V off, where 0.25 was allowed and predicting no change gives 0.44. That supports a large change's direction, and not its size. The other quantities are unchecked. Measured with Dy alone, in other stacks: about −0.25 V from a 1 nm cap, of which an unknown share reached the interface (Van Elshocht et al., Journal of Vacuum Science and Technology B 27, 209, 2009). No measured shift was compared for Zr.", "limits": "There is no silicon channel, gate metal or fixed charge, and the layer was put at the interface by hand. The potentials have no explicit long-range electrostatics. PET-MAD's energies favour large dipoles more than r²SCAN's do, so it probably exaggerates differences between layers. The slab's free faces can set its gap. The melt's height is fixed by an assumed volume for each oxide, which the added thickness mostly repeats.", "note": "This is one small glass. Its step scatters from glass to glass by 0.6 to 1.2 V, depending on the layer, so only the mean of many is a prediction. A state's shares are as our DFT code divides it among the atoms, and another division would give other shares.", "caution": "Some of these results are doubtful; see the notes after them.", "zero_of_the_shifts": "The blank only adds HfO₂ to HfO₂, which should shift nothing, yet its vacuum step lies 0.26 ± 0.05 V from that of the stack with no layer, for an unknown cause. So the zero of these shifts is unsure by about that much, and those from the blank were mostly more negative than the measured ones. This layer's mean shift is negative from the blank and positive from the stack with no layer, so the calculation doesn't show which way it moves a threshold.", "threshold_shift_of_all_cells_V": {"mean": -0.199, "standard_error": 0.063, "cells": 128, "mean_from_the_stack_with_no_layer": 0.065}, "r2SCAN": {"vacuum_step_hafnia_less_silica_eV": -1.387, "slab_gap_eV": 4.089, "highest_filled_state_shares": {"O": 0.93, "Si": 0.0, "Hf": 0.03, "Zr": 0.03, "Dy": 0.0}, "lowest_empty_state_shares": {"O": 0.43, "Si": 0.0, "Hf": 0.49, "Zr": 0.08, "Dy": 0.0}, "threshold_shift_V": -0.205, "largest_force_left_eV_per_angstrom": 0.119, "dopants": {"Dy": {"effective_coordination_number": 5.88, "oxygen_bond_angstrom": 2.29, "share_of_its_oxygens_on_Si": 0.14, "share_of_its_oxygens_on_Hf": 0.79}, "Zr": {"effective_coordination_number": 5.07, "oxygen_bond_angstrom": 2.065, "share_of_its_oxygens_on_Si": 0.26, "share_of_its_oxygens_on_Hf": 0.74}}, "Si_O_Si_bridges": 42, "oxygens_on_one_Si": 12, "O_O_bonds": 0}, "structure_from_the_learned_potentials": {"cell_angstrom": [10.5, 10.5, 29.0], "elements": "O O O Si O Si O Si O O O Si Si O Si O Si O O Si O O O Si Si O O O Si Si O Si O Si O Si O Si O Si O O Si O Si O O O O Si O O O O O O O O O O Si O Si O Si O O O O O Si O O O O O Hf O Hf Hf Hf Hf O O O O Hf O O Hf O O Hf O O Hf O O Hf O O O Hf O O O O Hf O Hf Hf O O O Hf O Hf O Hf O Hf O O Hf O O O O O O O O O O Hf Hf O Hf O Hf O O Hf O O O O O Zr O O O Zr Zr Dy Zr O Dy O O Zr Zr O O O O O", "tags": "00010110010111000001011011011100011010101001101101001010110000110101000111112111221121212222221222112111212122122211121211122221211211212212211211111111111111111111111", "positions_angstrom": [[5.747, 2.725, 7.548], [1.735, 3.892, 5.58], [0.318, 4.396, 7.726], [6.174, 3.197, 9.018], [6.294, 5.914, 7.408], [3.553, 3.502, 10.442], [2.288, 4.024, 9.571], [0.259, 4.372, 6.099], [9.318, 0.576, 5.318], [6.627, 5.186, 12.259], [5.131, 6.697, 5.313], [9.74, 9.889, 10.8], [0.954, 4.888, 9.134], [0.581, 3.539, 12.635], [8.843, 1.992, 5.978], [10.344, 5.91, 5.696], [7.461, 5.685, 8.51], [9.013, 8.357, 5.958], [1.593, 8.544, 7.682], [6.61, 9.157, 10.83], [6.5, 4.325, 5.358], [5.72, 8.834, 9.504], [7.702, 10.293, 18.398], [5.953, 2.95, 5.959], [1.472, 8.082, 9.236], [6.582, 7.903, 11.863], [3.918, 0.04, 8.545], [10.329, 4.604, 10.264], [7.878, 5.194, 13.298], [4.226, 8.942, 8.884], [9.634, 3.344, 5.488], [9.035, 6.769, 6.16], [1.346, 0.962, 8.35], [0.096, 4.84, 11.854], [3.846, 1.882, 10.624], [6.416, 5.857, 5.779], [0.298, 8.794, 10.127], [2.049, 9.017, 6.2], [6.423, 1.895, 9.946], [10.226, 0.905, 8.381], [7.017, 6.36, 9.9], [4.352, 7.884, 7.651], [3.193, 3.701, 6.308], [1.316, 6.47, 9.134], [6.172, 6.434, 11.289], [0.735, 9.336, 5.342], [2.962, 8.467, 9.838], [4.564, 6.441, 11.296], [9.304, 1.963, 7.547], [5.364, 1.391, 11.073], [8.743, 6.346, 7.733], [9.842, 10.011, 7.654], [9.229, 5.406, 12.488], [4.4, 3.028, 5.395], [8.172, 9.462, 10.568], [3.531, 5.275, 6.789], [4.944, 4.028, 9.731], [3.309, 4.03, 11.981], [7.236, 1.981, 5.643], [2.794, 10.474, 6.307], [9.833, 9.723, 6.054], [7.792, 6.409, 5.205], [4.685, 8.346, 16.472], [5.621, 2.109, 12.478], [3.943, 6.858, 6.415], [9.863, 0.786, 9.952], [7.516, 4.09, 8.828], [7.836, 3.743, 14.14], [2.828, 7.73, 5.602], [3.059, 2.506, 7.43], [2.815, 0.906, 7.66], [5.713, 10.366, 11.447], [7.797, 8.008, 17.243], [2.563, 3.453, 16.379], [3.693, 1.378, 17.999], [7.946, 2.654, 17.98], [0.598, 5.827, 23.365], [2.486, 6.059, 16.957], [0.981, 4.621, 16.98], [0.553, 2.339, 19.708], [2.349, 8.492, 22.26], [7.596, 5.828, 23.365], [3.311, 8.525, 15.658], [1.264, 9.88, 17.342], [7.598, 7.08, 21.781], [0.679, 7.597, 18.424], [9.347, 8.491, 22.263], [2.107, 0.418, 19.771], [7.595, 4.356, 21.977], [5.844, 3.24, 22.267], [0.596, 9.606, 21.977], [9.345, 4.68, 23.792], [7.598, 0.575, 23.371], [7.595, 1.829, 21.789], [9.552, 8.364, 20.191], [0.597, 0.574, 23.371], [5.851, 9.928, 23.792], [2.347, 4.678, 23.795], [8.706, 2.844, 16.067], [0.63, 2.331, 17.695], [7.6, 9.609, 21.974], [5.283, 4.019, 17.562], [7.119, 4.661, 18.564], [8.056, 4.909, 16.729], [5.842, 1.872, 23.744], [2.878, 5.425, 14.365], [2.345, 7.12, 23.733], [2.015, 1.234, 16.856], [5.847, 7.123, 23.735], [4.096, 5.828, 23.363], [6.132, 2.671, 14.212], [4.093, 4.354, 21.975], [9.345, 9.926, 23.795], [9.348, 1.87, 23.744], [10.357, 10.179, 14.363], [6.048, 6.313, 19.063], [4.105, 10.237, 19.549], [2.344, 1.868, 23.746], [10.457, 6.371, 19.784], [5.844, 4.682, 23.789], [4.268, 3.127, 19.164], [8.62, 5.942, 19.296], [9.86, 0.615, 19.583], [2.345, 3.237, 22.27], [0.596, 7.079, 21.78], [4.097, 7.08, 21.78], [2.349, 9.926, 23.79], [6.107, 3.446, 20.017], [9.349, 7.121, 23.737], [9.376, 0.94, 15.742], [0.575, 4.672, 18.927], [0.596, 1.828, 21.788], [2.544, 8.406, 20.152], [5.533, 8.654, 20.202], [9.345, 3.24, 22.269], [4.103, 5.048, 16.19], [4.094, 1.829, 21.788], [5.85, 8.492, 22.261], [5.652, 0.948, 19.667], [4.099, 0.575, 23.37], [4.101, 9.608, 21.977], [9.232, 3.038, 20.212], [7.75, 1.446, 19.591], [0.597, 4.354, 21.978], [5.122, 6.776, 16.31], [2.426, 3.035, 20.159], [7.641, 6.386, 14.314], [4.209, 8.634, 18.071], [4.181, 6.948, 19.587], [1.204, 6.052, 11.951], [4.637, 3.667, 14.779], [10.037, 10.148, 12.38], [7.644, 10.068, 16.395], [1.557, 7.915, 16.428], [7.495, 8.034, 19.371], [0.7, 9.55, 19.379], [5.783, 9.441, 16.042], [2.037, 3.189, 14.086], [6.951, 1.556, 15.582], [8.821, 8.987, 15.116], [3.056, 5.955, 12.508], [8.617, 6.826, 15.945], [1.584, 1.104, 14.869], [0.052, 6.354, 16.172], [10.434, 3.68, 15.516], [3.656, 5.12, 19.286], [0.888, 8.605, 14.705]]}, "structure_after_r2SCAN": {"cell_angstrom": [10.5, 10.5, 29.0], "elements": "O O O Si O Si O Si O O O Si Si O Si O Si O O Si O O O Si Si O O O Si Si O Si O Si O Si O Si O Si O O Si O Si O O O O Si O O O O O O O O O O Si O Si O Si O O O O O Si O O O O O Hf O Hf Hf Hf Hf O O O O Hf O O Hf O O Hf O O Hf O O Hf O O O Hf O O O O Hf O Hf Hf O O O Hf O Hf O Hf O Hf O O Hf O O O O O O O O O O Hf Hf O Hf O Hf O O Hf O O O O O Zr O O O Zr Zr Dy Zr O Dy O O Zr Zr O O O O O", "tags": "00010110010111000001011011011100011010101001101101001010110000110101000111112111221121212222221222112111212122122211121211122221211211212212211211111111111111111111111", "positions_angstrom": [[5.747, 2.725, 7.548], [1.735, 3.892, 5.58], [0.318, 4.396, 7.726], [6.171, 3.207, 9.017], [6.294, 5.914, 7.408], [3.582, 3.613, 10.477], [2.327, 4.087, 9.559], [0.259, 4.372, 6.099], [9.318, 0.576, 5.318], [6.632, 5.41, 12.348], [5.131, 6.697, 5.313], [9.754, 9.983, 10.812], [0.964, 4.904, 9.124], [0.567, 3.651, 12.657], [8.843, 1.992, 5.978], [10.344, 5.91, 5.696], [7.461, 5.685, 8.51], [9.013, 8.357, 5.958], [1.593, 8.544, 7.682], [6.602, 9.274, 10.846], [6.5, 4.325, 5.358], [5.728, 8.909, 9.513], [7.935, 10.94, 18.33], [5.953, 2.95, 5.959], [1.451, 8.111, 9.239], [6.561, 8.005, 11.849], [3.918, 0.04, 8.545], [10.353, 4.586, 10.244], [7.971, 5.565, 13.276], [4.232, 8.948, 8.888], [9.634, 3.344, 5.488], [9.035, 6.769, 6.16], [1.346, 0.962, 8.35], [0.105, 4.919, 11.817], [3.874, 2.008, 10.762], [6.416, 5.857, 5.779], [0.3, 8.863, 10.134], [2.049, 9.017, 6.2], [6.412, 1.926, 9.966], [10.226, 0.905, 8.381], [7.121, 6.401, 9.902], [4.352, 7.884, 7.651], [3.193, 3.701, 6.308], [1.275, 6.501, 9.13], [6.216, 6.544, 11.234], [0.735, 9.336, 5.342], [2.957, 8.459, 9.846], [4.634, 6.524, 11.041], [9.304, 1.963, 7.547], [5.399, 1.501, 11.168], [8.743, 6.346, 7.733], [9.842, 10.011, 7.654], [9.237, 5.585, 12.333], [4.4, 3.028, 5.395], [8.178, 9.559, 10.624], [3.531, 5.275, 6.789], [4.963, 4.073, 9.711], [3.349, 4.27, 11.966], [7.236, 1.981, 5.643], [2.794, 10.474, 6.307], [9.833, 9.723, 6.054], [7.792, 6.409, 5.205], [4.915, 8.937, 16.344], [5.788, 2.235, 12.534], [3.943, 6.858, 6.415], [9.849, 0.854, 9.935], [7.516, 4.09, 8.828], [7.942, 4.182, 14.199], [2.828, 7.73, 5.602], [3.059, 2.506, 7.43], [2.815, 0.906, 7.66], [5.685, 10.452, 11.486], [8.041, 8.626, 17.153], [2.743, 4.073, 16.326], [4.006, 2.038, 17.885], [8.173, 3.321, 17.926], [0.896, 6.618, 23.266], [2.687, 6.644, 16.774], [1.156, 5.258, 16.888], [0.831, 3.052, 19.607], [2.646, 9.282, 22.162], [7.894, 6.619, 23.266], [3.52, 9.143, 15.578], [1.442, 10.494, 17.265], [7.896, 7.871, 21.683], [1.063, 8.211, 18.432], [9.645, 9.282, 22.164], [2.292, 1.236, 19.499], [7.893, 5.147, 21.879], [6.142, 4.031, 22.168], [0.894, 10.397, 21.879], [9.643, 5.471, 23.694], [7.896, 1.366, 23.272], [7.893, 2.62, 21.691], [9.84, 9.063, 20.091], [0.895, 1.365, 23.273], [6.149, 10.719, 23.694], [2.645, 5.469, 23.696], [8.905, 3.433, 16.01], [0.791, 2.984, 17.588], [7.897, 10.4, 21.875], [5.506, 4.699, 17.475], [7.396, 5.366, 18.495], [8.302, 5.555, 16.665], [6.14, 2.663, 23.645], [3.152, 5.959, 14.181], [2.643, 7.911, 23.634], [2.238, 1.86, 16.868], [6.144, 7.914, 23.636], [4.393, 6.618, 23.264], [6.249, 3.064, 14.191], [4.391, 5.145, 21.876], [9.643, 10.717, 23.697], [9.646, 2.661, 23.645], [10.514, 10.714, 14.273], [6.329, 7.026, 18.981], [4.379, 10.964, 19.407], [2.642, 2.659, 23.647], [10.732, 7.022, 19.739], [6.142, 5.473, 23.69], [4.551, 3.831, 19.08], [8.898, 6.635, 19.216], [10.093, 1.309, 19.539], [2.642, 4.028, 22.171], [0.894, 7.87, 21.681], [4.395, 7.871, 21.681], [2.647, 10.716, 23.692], [6.362, 4.204, 19.947], [9.647, 7.912, 23.638], [9.532, 1.521, 15.623], [0.822, 5.334, 18.842], [0.894, 2.618, 21.689], [2.865, 9.294, 20.058], [5.828, 9.41, 20.096], [9.643, 4.03, 22.17], [4.302, 5.622, 16.049], [4.392, 2.619, 21.689], [6.147, 9.282, 22.162], [5.911, 1.683, 19.603], [4.397, 1.366, 23.272], [4.399, 10.398, 21.878], [9.509, 3.767, 20.118], [8.049, 2.116, 19.526], [0.895, 5.145, 21.879], [5.327, 7.361, 16.177], [2.703, 3.778, 20.05], [7.881, 6.858, 14.178], [4.487, 9.275, 17.95], [4.482, 7.681, 19.498], [1.216, 6.128, 11.898], [4.786, 4.101, 14.745], [10.126, 10.362, 12.338], [7.852, 10.667, 16.329], [1.794, 8.533, 16.373], [7.78, 8.73, 19.285], [0.962, 10.232, 19.292], [6.021, 10.008, 15.881], [2.141, 3.679, 14.07], [7.092, 2.112, 15.648], [8.998, 9.556, 15.002], [3.11, 6.284, 12.294], [8.814, 7.448, 15.812], [1.802, 1.67, 14.904], [0.233, 7.019, 16.15], [10.621, 4.312, 15.415], [3.929, 5.875, 19.203], [1.088, 9.209, 14.664]]}, "notes_on_the_results": {"known_limit": "Where our DFT code holds a lanthanide's 4f shell in the core, it uses pslibrary's PAW files with an added f projector. That projector was set by agreement with VASP, so a repeat in VASP isn't wholly independent. "}, "run_times": ["melt and quench of 2 cells with the learned potential PET-MAD, 64 runs (167 atoms): 2,020 to 5,222 s each on 4 vCPUs (AMD EPYC, Intel Xeon).", "r²SCAN relaxation in our DFT code, 128 runs (167 atoms): 122 to 805 s each on 16 vCPUs (AMD EPYC, Intel Xeon).", "HSE06 single point in our DFT code, 4 runs (167 atoms): 458 to 646 s each on 16 vCPUs (AMD EPYC)."]}